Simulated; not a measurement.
{"formula": "BaMgGe", "space_group": "P4/nmm", "property": "vacancy", "of": {"defect": "Ba vacancy", "charge": 0}, "method": {"name": "r²SCAN supercell, relaxed in a fixed cell", "program": "dft", "known_error": "In 25 pure metals the vacancy's energy was 0.3 eV from the measured one on average and up to 1.1 eV off; no alloy or metallic compound was checked, and of magnetic compounds only two oxides, whose O vacancies were 0.3 and 0.9 eV too high."}, "notes": ["It is in a supercell of 48 atoms that repeats every 12.2 Å.", "Its cell was run without spin, so no moment was looked for. The defect shifts the Fermi level of so small a cell, so the energy can lie 0.5 eV above a lone defect's.", "In the compound the chemical potential of Ba is at most its element's, and wherever it is lower, the vacancy costs less by as much."], "caution": "Some of these results are doubtful; see the notes after them.", "values": {"formation_energy_with_its_atom_put_in_its_element_eV": 2.33, "the_same_with_no_atom_moved_eV": 2.77, "element_as": "bcc Ba (space group Im-3m)", "change_of_net_moment_muB": null}, "structure": {"origin_choice": 2, "cell": {"a": 4.675, "c": 7.899}, "sites": [["Ba", "2c", 0.25, 0.25, 0.3379], ["Mg", "2a", 0.75, 0.25, 0], ["Ge", "2c", 0.25, 0.25, 0.795]], "relaxed_in": "r²SCAN", "starting_structure": "a measured one from the Crystallography Open Database"}, "ground_state": {"method": "r²SCAN", "program": "dft", "energy_above_hull_meV_per_atom": 0, "magnetic_order": "none"}, "notes_on_the_results": {"notes": ["The energy with no atom moved is rough, since it adds the gain by relaxing as found on the relaxation's coarser k-points.", "Relaxing moves the nearest atoms: 5 Ge by 0.10 Å outwards on average; 4 Mg by 0.17 Å inwards.", "The final run's finer k-points raised the vacancy's energy by 0.12 eV, which is included. A learned potential (PET-OMat) gave DFT its first guess, and found no other low minimum by pushing the atoms around this vacancy.", "The remaining notes are on the crystal's structure and ground state.", "Learned potentials relaxed some other structures of this formula and put them higher, and DFT didn't calculate them, so one may still be lower."]}, "run_times": {"this_property": ["The learned potential PET-OMat, relaxations of a supercell with a vacancy (47 atoms, 1 defect position): 26 s on 16 vCPUs (AMD EPYC).", "r²SCAN relaxation in a fixed cell, 2 runs (16 k-points, 4 steps): 17 s (48 atoms) and 40 s (47 atoms) on 16 vCPUs.", "r²SCAN single point, 2 runs (6 atoms): 6 s (128 k-points) and 17 s (1,000 k-points) on 4 vCPUs (AMD EPYC).", "r²SCAN single point, 2 runs (47 atoms): 20 s (16 k-points) and 54 s (5×5×5 k-mesh) on 16 vCPUs (AMD EPYC).", "Together these used 43 vCPU-minutes.", "Its runs, timed or not, include those on the perfect crystal, but not any shared ones behind its element's energy."]}}